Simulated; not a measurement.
{"formula": "DyAl3", "space_group": "R-3m", "property": "plasma frequency and Fermi velocity", "method": {"name": "r²SCAN", "program": "Our DFT code and BoltzTraP2 26.3.1", "known_error": "In our tests on 28 metals, its plasma frequencies missed the measured ones by 13% in the median and were mostly too high, most of all in the magnets Fe and FeSn, at 1.7 and 2.6 times the measured."}, "notes": ["BoltzTraP2 interpolated the bands from 3266 irreducible k-points. The sums over the Fermi surface are at 300 K, without spin–orbit coupling. The plasma frequency is Drude's, unscreened. All electrons are taken to have one mean free path λ, which isn't calculated. Correlations that make electrons heavier are left out.", "The remaining notes are on the crystal's structure and ground state.", "Dy is calculated as trivalent, with its 4f electrons held in the core, so their moment and levels are left out. Its PAW file is pslibrary's, regenerated with an added f projector that was set by agreement with VASP."], "caution": "The crystal's structure or ground state is in some doubt; see the notes after the results.", "values": {"plasma_frequency_eV": 3.93, "rms_fermi_velocity_1e5_m_per_s": 6.6, "resistivity_times_mean_free_path_1e-16_ohm_m2": 22.4, "lowest_plasma_frequency_eV": 3.84, "highest_plasma_frequency_eV": 4.1, "resistivity_times_mean_free_path_along_best_axis_1e-16_ohm_m2": 21.1, "resistivity_times_mean_free_path_along_worst_axis_1e-16_ohm_m2": 23.1}, "structure": {"cell": {"a": 6.075, "c": 35.751}, "sites": [["Dy", "3a", 0, 0, 0], ["Dy", "6c", 0, 0, 0.1309], ["Dy", "6c", 0, 0, 0.4001], ["Al", "9e", 0.5, 0, 0], ["Al", "18h", 0.1488, 0.8512, 0.7328], ["Al", "18h", 0.1635, 0.8365, 0.1998]], "relaxed_in": "r²SCAN", "starting_structure": "a calculated one from the Materials Project"}, "ground_state": {"method": "r²SCAN", "program": "our DFT code", "energy_above_hull_meV_per_atom": 8, "magnetic_order_without_4f_moments": "none"}, "notes_on_the_results": {"notes": ["The plasma frequency is 3.84 eV in the ab plane and 4.10 along c, with a root mean square of 3.93. On their own k-mesh, these sums have 0.26 states per eV and atom at the Fermi level.", "The resistivity times λ is 23.1 × 10⁻¹⁶ Ω m² in the ab plane and 21.1 along c, with a harmonic mean of 22.4.", "The remaining notes are on the crystal's structure and ground state.", "The crystal lies 8 meV per atom above another structure of this formula, one from the Materials Project in space group P6_3/mmc."]}, "run_times": {"this_property": ["Our DFT code, r²SCAN single point with band energies, 13 runs (20 atoms, 196 k-points): from 10 s (bands at 32 k-points) to 56 s (bands at 1,248 k-points) on 16 vCPUs (AMD EPYC), summing to 6.5 min.", "BoltzTraP2, band interpolation and Boltzmann transport, 5 runs (20 atoms, 7 bands): from 3 s (32 irreducible k-points) to 13 s (1,248 irreducible k-points) on 4 vCPUs (AMD EPYC), summing to 31 s.", "BoltzTraP2, band interpolation and Boltzmann transport (20 atoms, 7 bands, 3,266 irreducible k-points): 40 s on 32 vCPUs (Intel Xeon).", "Together these used 2.1 vCPU-hours."]}}